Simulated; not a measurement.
{"formula": "C15H13FN2O3", "space_group": "P-1", "property": "spin–orbit splittings at the band edges", "method": {"name": "r²SCAN with spin–orbit coupling", "program": "dft", "known_error": "In our tests on 11 semiconductors with no atom heavier than tellurium, r²SCAN's split-off energies were typically 5% under the measured ones (in Carrier and Wei, arXiv:cond-mat/0403409), while its gaps are usually too narrow, and its spin splittings have had only one test against measurement (Sakano et al., arXiv:1205.3005)."}, "notes": ["The bands, and so the gap, were made self-consistent with spin–orbit coupling, with no atom moved.", "The crystal has an inversion, which with time reversal keeps every level twofold, so no band's spins are split.", "Coordinates of k are in the reciprocal axes of the conventional cell.", "The remaining notes are on the crystal's structure and ground state.", "In a crystal of molecules, the gap in r²SCAN+rVV10 was typically 35 to 45% narrower than by G₀W₀ in our tests."], "structure": {"cell": {"a": 6.969, "b": 7.138, "c": 13.359, "alpha": 101, "beta": 96.38, "gamma": 107.74}, "sites": [["C", "2i", 0.0125, 0.3448, 0.2352], ["C", "2i", 0.0251, 0.9022, 0.2274], ["C", "2i", 0.0258, 0.4839, 0.327], ["C", "2i", 0.0405, 0.7792, 0.1376], ["C", "2i", 0.1403, 0.4444, 0.6632], ["C", "2i", 0.1588, 0.7277, 0.8426], ["C", "2i", 0.1966, 0.9915, 0.3051], ["C", "2i", 0.2179, 0.7372, 0.1225], ["C", "2i", 0.2185, 0.5499, 0.4033], ["C", "2i", 0.3126, 0.5181, 0.7414], ["C", "2i", 0.3252, 0.6602, 0.8312], ["C", "2i", 0.3794, 0.9556, 0.2922], ["C", "2i", 0.388, 0.8266, 0.2011], ["C", "2i", 0.435, 0.9553, 0.6268], ["C", "2i", 0.4852, 0.2656, 0.0873], ["H", "2i", 0.1179, 0.0732, 0.7625], ["H", "2i", 0.1436, 0.2963, 0.2267], ["H", "2i", 0.1337, 0.7714, 0.4949], ["H", "2i", 0.1632, 0.8364, 0.9126], ["H", "2i", 0.2259, 0.2297, 0.593], ["H", "2i", 0.1849, 0.0868, 0.3761], ["H", "2i", 0.2198, 0.6361, 0.0514], ["H", "2i", 0.3527, 0.1805, 0.1163], ["H", "2i", 0.4402, 0.4648, 0.7297], ["H", "2i", 0.4494, 0.3924, 0.0652], ["H", "2i", 0.4993, 0.833, 0.9822], ["H", "2i", 0.4981, 0.3092, 0.4334], ["H", "2i", 0.53, 0.7984, 0.1921], ["O", "2i", 0.1314, 0.3029, 0.5778], ["O", "2i", 0.2972, 0.0321, 0.6205], ["O", "2i", 0.3551, 0.4739, 0.3928], ["N", "2i", 0.2399, 0.7014, 0.4858], ["N", "2i", 0.4173, 0.7837, 0.5578], ["F", "2i", 0.1259, 0.3047, 0.9387]], "relaxed_in": "r²SCAN+rVV10", "starting_structure": "a measured one from the Crystallography Open Database"}, "values": {"r²SCAN_gap_without_the_coupling_eV": 3.17, "r²SCAN_gap_with_the_coupling_eV": 3.17, "valence_top_at": "zone-boundary point k = (0.5, −0.5, 0.5)", "conduction_bottom_at": "near k = (0.31, 0.1, 0.29)", "valence_spin_splitting_meV": 0, "valence_spin_splitting_coefficient_α_eV_Å": 0, "conduction_spin_splitting_meV": 0, "conduction_spin_splitting_coefficient_α_eV_Å": 0}, "ground_state": {"method": "r²SCAN+rVV10", "program": "dft", "energy_above_hull_meV_per_atom": 235, "magnetic_order": "none"}, "notes_on_the_results": {"notes": ["Without the coupling, neither edge is a threefold level that lies clear of the other bands, so no split-off energy is given.", "The remaining notes are on the crystal's structure and ground state.", "Its volume ends 6% smaller than in the measured structure from which it began. The calculation leaves out thermal and zero-point expansion."]}, "run_times": {"this_property": ["r²SCAN single point, 2 runs (68 atoms): 6 s (18 k-points) and 20 s (80 k-points) on 16 vCPUs (AMD EPYC).", "r²SCAN single point with band energies, 3 runs (68 atoms, 18 k-points): from 16 s (bands at 15 k-points) to 37 s (bands at 38 k-points) on 16 vCPUs, summing to 72 s.", "r²SCAN+SOC single point with band energies (68 atoms, 18 k-points, with a search for the band edges over many further k-points): 25 s on 16 vCPUs (AMD EPYC).", "Together these used 33 vCPU-minutes."]}}